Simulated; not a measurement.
{"material": "amorphous HfO₂ on 3C-SiC", "family": "amorphous insulators on silicon, germanium and other cubic channels", "design": {"channel": "3C-SiC", "host": "Hf", "guest": "Hf", "share": 0.1, "nitrogen": 0}, "what": "one periodic stack of amorphous HfO₂ and 3C-SiC(001), with two interfaces", "formula": "Hf26C60O72Si70", "method": "A stack is periodic, with two abrupt interfaces on 3C-SiC(001), and has no native oxide, interlayer, hydrogen or fixed charge. Both of the channel's faces end in Si. The insulator has just enough extra anions to take the electrons of the faces' cut bonds. The insulator was melted and quenched between the faces by the learned potential PET-MAD, with every mass set to 25 u, under restraints that keep the channel whole, its back bonds free of anions, the anions apart and the film unpolarised. Then r²SCAN relaxed it for up to about eight steps at one k-point, with the channel's inner planes held, and lined up the two sides by the potentials at their atoms. The insulator's edges are medians over 6 cells of the glass alone, which PET-MAD quenched and r²SCAN relaxed. They are from PBE0 with 1/ε∞ of exact exchange, in one snapshot of PET-MAD's zero-point and 300 K vibrations. The channel's edges are HSE06's at r²SCAN's lattice, with the valence edge raised as spin–orbit coupling raises r²SCAN's. The code is our DFT code, but for the channel's lattice and spin–orbit shift and the glass's ε∞, which are VASP's.", "check_against_measurements": {"summary": "This method failed its check, against internal photoemission from one group on 12 channels and photoemission from seven groups on silicon. Between channels, a change in the insulator's conduction edge over the channel's valence edge was 0.68 eV off (root mean square), where 0.5 was allowed and predicting no change gives 0.70. A change of insulator was 0.69 eV off for electrons, against 0.64, and 0.87 for holes, against 0.92. Without silica, both were about twice as far off as predicting no change. Against internal photoemission, the conduction edges of insulators other than silica lay 0.5 eV too low on silicon, on average, and 0.5 eV too high on germanium. Barriers for holes were 0.7 eV too high on average, and Al₂O₃'s and HfO₂'s on silicon 0.9 to 2.3 eV too high. Nine of the alloy channels weren't compared, SiGe among them. The channel's gap, which the barrier for electrons subtracts, is unchecked, as are the density, the permittivity and the bonds.", "properties": {}}, "caveats": ["The potential feels no long-range field, and it sets where the ions near the interface end up, and so the interface's dipole. Melting eight pairs again in r²SCAN moved their mean barriers by up to 0.7 eV, and the standard errors leave that out.", "A stack has a gap if r²SCAN gives it over 0.3 eV at its one k-point. The others are averaged in, and the mean is unsound if they are the majority.", "By our own rule, a cell is partly crystallised if its cations' strongest Bragg peak is over half a perfect crystal's. Glassy ones have 0.15 to 0.4 of it, and some lie between.", "The hybrid's gaps of these glasses can miss those of real films by about 2 eV either way. Silica's is 9.9 eV against a measured 8.9 (Afanas'ev and Stesmans, 2000)."], "this_stack": {"electron_barrier_ev": 2.898, "hole_barrier_ev": 1.113, "r2scan_gap_at_one_k_point_ev": 2.651}, "mean_of_all_stacks": {"electron_barrier_ev": 2.367, "hole_barrier_ev": 1.643, "percent_with_a_gap": 100.0}, "partly_crystallised": false, "strongest_bragg_peak_of_the_cations": 0.368, "mean_atom_of_the_channel_faces": {"bonds_to_insulator_anions": 2.0, "bonds_to_insulator_cations": 0.0, "bonds_along_the_face": 0.0, "share_with_under_four_bonds": 0.0}, "largest_force_left_ev_angstrom": 0.074, "quench_ps": 13.8, "structure_from_learned_potential": {"lattice_angstrom": [[8.708, 4.354, 0.0], [-4.354, 8.708, 0.0], [0.0, 0.0, 28.729]], "sites_fractional": [["Si", 0.0202, 0.9956, 0.458], ["Si", 0.2974, 0.0988, 0.4471], ["Si", 0.2211, 0.4068, 0.4506], ["Si", 0.5059, 0.501, 0.4526], ["Si", 0.3799, 0.7951, 0.4499], ["Si", 0.6655, 0.8941, 0.4579], ["Si", 0.5744, 0.1939, 0.4603], ["Si", 0.9381, 0.3092, 0.4602], ["Si", 0.7987, 0.5986, 0.4541], ["Si", 0.0892, 0.6971, 0.4515], ["C", 0.2539, 0.2526, 0.4134], ["C", 0.3438, 0.9461, 0.4128], ["C", 0.4469, 0.6486, 0.4156], ["C", 0.5522, 0.346, 0.4183], ["C", 0.6427, 0.0505, 0.4199], ["C", 0.7441, 0.7531, 0.4193], ["C", 0.8553, 0.4453, 0.4194], ["C", 0.9539, 0.1481, 0.4221], ["C", 0.0473, 0.8502, 0.4156], ["C", 0.1536, 0.5528, 0.4153], ["Si", 0.0993, 0.1999, 0.3787], ["Si", 0.1948, 0.898, 0.3766], ["Si", 0.2999, 0.6003, 0.3771], ["Si", 0.4046, 0.3004, 0.3776], ["Si", 0.4992, 0.9998, 0.3781], ["Si", 0.5988, 0.7005, 0.3787], ["Si", 0.7037, 0.3958, 0.3805], ["Si", 0.7989, 0.1, 0.3823], ["Si", 0.895, 0.8023, 0.3795], ["Si", 0.0006, 0.4993, 0.3788], ["C", 0.15, 0.05, 0.341], ["C", 0.45, 0.15, 0.341], ["C", 0.35, 0.45, 0.341], ["C", 0.65, 0.55, 0.341], ["C", 0.55, 0.85, 0.341], ["C", 0.85, 0.95, 0.341], ["C", 0.75, 0.25, 0.341], ["C", 0.05, 0.35, 0.341], ["C", 0.95, 0.65, 0.341], ["C", 0.25, 0.75, 0.341], ["Si", 0.0, 0.0, 0.3031], ["Si", 0.3, 0.1, 0.3031], ["Si", 0.2, 0.4, 0.3031], ["Si", 0.5, 0.5, 0.3031], ["Si", 0.4, 0.8, 0.3031], ["Si", 0.7, 0.9, 0.3031], ["Si", 0.6, 0.2, 0.3031], ["Si", 0.9, 0.3, 0.3031], ["Si", 0.8, 0.6, 0.3031], ["Si", 0.1, 0.7, 0.3031], ["C", 0.25, 0.25, 0.2652], ["C", 0.35, 0.95, 0.2652], ["C", 0.45, 0.65, 0.2652], ["C", 0.55, 0.35, 0.2652], ["C", 0.65, 0.05, 0.2652], ["C", 0.75, 0.75, 0.2652], ["C", 0.85, 0.45, 0.2652], ["C", 0.95, 0.15, 0.2652], ["C", 0.05, 0.85, 0.2652], ["C", 0.15, 0.55, 0.2652], ["Si", 0.1, 0.2, 0.2273], ["Si", 0.2, 0.9, 0.2273], ["Si", 0.3, 0.6, 0.2273], ["Si", 0.4, 0.3, 0.2273], ["Si", 0.5, 1.0, 0.2273], ["Si", 0.6, 0.7, 0.2273], ["Si", 0.7, 0.4, 0.2273], ["Si", 0.8, 0.1, 0.2273], ["Si", 0.9, 0.8, 0.2273], ["Si", 1.0, 0.5, 0.2273], ["C", 0.15, 0.05, 0.1894], ["C", 0.45, 0.15, 0.1894], ["C", 0.35, 0.45, 0.1894], ["C", 0.65, 0.55, 0.1894], ["C", 0.55, 0.85, 0.1894], ["C", 0.85, 0.95, 0.1894], ["C", 0.75, 0.25, 0.1894], ["C", 0.05, 0.35, 0.1894], ["C", 0.95, 0.65, 0.1894], ["C", 0.25, 0.75, 0.1894], ["Si", 0.0, 0.0, 0.1516], ["Si", 0.3, 0.1, 0.1516], ["Si", 0.2, 0.4, 0.1516], ["Si", 0.5, 0.5, 0.1516], ["Si", 0.4, 0.8, 0.1516], ["Si", 0.7, 0.9, 0.1516], ["Si", 0.6, 0.2, 0.1516], ["Si", 0.9, 0.3, 0.1516], ["Si", 0.8, 0.6, 0.1516], ["Si", 0.1, 0.7, 0.1516], ["C", 0.25, 0.25, 0.1137], ["C", 0.35, 0.95, 0.1137], ["C", 0.45, 0.65, 0.1137], ["C", 0.55, 0.35, 0.1137], ["C", 0.65, 0.05, 0.1137], ["C", 0.75, 0.75, 0.1137], ["C", 0.85, 0.45, 0.1137], ["C", 0.95, 0.15, 0.1137], ["C", 0.05, 0.85, 0.1137], ["C", 0.15, 0.55, 0.1137], ["Si", 0.1019, 0.1999, 0.0752], ["Si", 0.2051, 0.9004, 0.0746], ["Si", 0.3001, 0.6007, 0.0768], ["Si", 0.399, 0.3038, 0.077], ["Si", 0.4947, 0.0025, 0.0749], ["Si", 0.5967, 0.7039, 0.0756], ["Si", 0.7029, 0.4027, 0.0758], ["Si", 0.8004, 0.1023, 0.0768], ["Si", 0.898, 0.7985, 0.0766], ["Si", 0.9955, 0.4991, 0.075], ["C", 0.1604, 0.0512, 0.0347], ["C", 0.4491, 0.1583, 0.0391], ["C", 0.3498, 0.4538, 0.0385], ["C", 0.6504, 0.5539, 0.0387], ["C", 0.5393, 0.8543, 0.0342], ["C", 0.8479, 0.9497, 0.0405], ["C", 0.7546, 0.2536, 0.0371], ["C", 0.0459, 0.3498, 0.0373], ["C", 0.9435, 0.6492, 0.0354], ["C", 0.2506, 0.7456, 0.038], ["Si", 0.0035, 0.9873, 0.0048], ["Si", 0.3061, 0.1371, 0.9953], ["Si", 0.1935, 0.4146, 0.0025], ["Si", 0.5047, 0.4932, 0.0023], ["Si", 0.3925, 0.7766, 0.9942], ["Si", 0.6943, 0.9181, 0.0027], ["Si", 0.5998, 0.2074, 0.0036], ["Si", 0.9099, 0.2753, 0.997], ["Si", 0.7843, 0.6232, 0.9979], ["Si", 0.0991, 0.6996, 0.0015], ["Hf", 0.6588, 0.6833, 0.905], ["Hf", 0.5527, 0.5663, 0.6023], ["O", 0.2947, 0.7434, 0.7629], ["O", 0.9216, 0.1452, 0.8064], ["O", 0.0494, 0.8471, 0.9748], ["O", 0.2644, 0.1075, 0.7701], ["O", 0.6499, 0.551, 0.4798], ["Hf", 0.652, 0.2951, 0.7056], ["O", 0.7461, 0.7813, 0.9738], ["O", 0.4456, 0.3369, 0.7259], ["O", 0.0795, 0.0858, 0.9004], ["O", 0.2965, 0.1498, 0.6544], ["O", 0.017, 0.1123, 0.69], ["O", 0.2342, 0.7553, 0.4802], ["O", 0.7465, 0.0539, 0.5853], ["O", 0.5886, 0.8719, 0.9064], ["O", 0.3516, 0.9367, 0.5653], ["O", 0.6414, 0.7856, 0.7253], ["Hf", 0.114, 0.7043, 0.7258], ["Hf", 0.3266, 0.9202, 0.8038], ["O", 0.7861, 0.6899, 0.8516], ["Hf", 0.4009, 0.2525, 0.7867], ["Hf", 0.7162, 0.106, 0.8052], ["O", 0.5506, 0.3485, 0.9748], ["O", 0.1365, 0.7041, 0.5717], ["Hf", 0.5802, 0.9291, 0.5606], ["O", 0.311, 0.4029, 0.8185], ["Hf", 0.4375, 0.6996, 0.7056], ["O", 0.4257, 0.1351, 0.479], ["O", 0.8137, 0.4238, 0.6904], ["O", 0.51, 0.8425, 0.4819], ["O", 0.9481, 0.3801, 0.8503], ["O", 0.9482, 0.6444, 0.4793], ["Hf", 0.9902, 0.3212, 0.6733], ["Hf", 0.2085, 0.6141, 0.6282], ["O", 0.6055, 0.5901, 0.6693], ["O", 0.0884, 0.9792, 0.6031], ["O", 0.9947, 0.6155, 0.6768], ["O", 0.3611, 0.4549, 0.4799], ["Hf", 0.3186, 0.9527, 0.6397], ["Hf", 0.5236, 0.0567, 0.8977], ["O", 0.1464, 0.4052, 0.6417], ["O", 0.7897, 0.9058, 0.7995], ["Hf", 0.1775, 0.9058, 0.8983], ["O", 0.1478, 0.557, 0.974], ["Hf", 0.3561, 0.5996, 0.8174], ["O", 0.2826, 0.5562, 0.6975], ["O", 0.5261, 0.8887, 0.8071], ["O", 0.944, 0.1179, 0.9766], ["Hf", 0.6242, 0.9686, 0.6913], ["Hf", 0.3514, 0.3408, 0.6604], ["Hf", 0.0552, 0.0794, 0.76], ["O", 0.5503, 0.3165, 0.6444], ["O", 0.5282, 0.1766, 0.8344], ["O", 0.7546, 0.1311, 0.6804], ["Hf", 0.9632, 0.7895, 0.8199], ["O", 0.5311, 0.9791, 0.6292], ["O", 0.398, 0.7194, 0.6332], ["O", 0.5308, 0.6176, 0.8554], ["O", 0.0527, 0.6143, 0.7898], ["O", 0.2373, 0.279, 0.9732], ["O", 0.701, 0.4512, 0.5782], ["O", 0.652, 0.0653, 0.9739], ["O", 0.7555, 0.5504, 0.9485], ["O", 0.3633, 0.4788, 0.6032], ["O", 0.3429, 0.0134, 0.8661], ["O", 0.3119, 0.8416, 0.9511], ["Hf", 0.1523, 0.8878, 0.5465], ["O", 0.8075, 0.6128, 0.7609], ["O", 0.5864, 0.1108, 0.7454], ["O", 0.3945, 0.0931, 0.9503], ["O", 0.7218, 0.942, 0.5066], ["O", 0.6107, 0.7388, 0.5715], ["O", 0.0891, 0.3616, 0.4802], ["O", 0.5048, 0.5991, 0.7672], ["O", 0.8769, 0.2791, 0.5101], ["O", 0.0193, 0.7884, 0.8846], ["Hf", 0.6513, 0.7288, 0.797], ["Hf", 0.792, 0.6545, 0.6921], ["O", 0.113, 0.9431, 0.818], ["O", 0.7337, 0.3164, 0.7752], ["O", 0.74, 0.1229, 0.8782], ["Hf", 0.9144, 0.4266, 0.7864], ["Hf", 0.9275, 0.2137, 0.8899], ["Hf", 0.7591, 0.2632, 0.5642], ["O", 0.9154, 0.2385, 0.6139], ["O", 0.9028, 0.3395, 0.9458], ["O", 0.4685, 0.6325, 0.9705], ["O", 0.6263, 0.2272, 0.5116], ["Hf", 0.9036, 0.0295, 0.6332], ["O", 0.171, 0.052, 0.4806], ["O", 0.4184, 0.9107, 0.704], ["O", 0.1875, 0.8051, 0.669], ["O", 0.0405, 0.3189, 0.7449], ["O", 0.2818, 0.7607, 0.8519], ["O", 0.8028, 0.8593, 0.6618], ["O", 0.0114, 0.8706, 0.7445], ["O", 0.9819, 0.919, 0.506]]}, "structure_after_r2scan": {"lattice_angstrom": [[8.708, 4.354, 0.0], [-4.354, 8.708, 0.0], [0.0, 0.0, 28.729]], "sites_fractional": [["Si", 0.0233, 0.9938, 0.4591], ["Si", 0.3004, 0.0995, 0.4477], ["Si", 0.221, 0.4067, 0.4508], ["Si", 0.5062, 0.5009, 0.4524], ["Si", 0.3832, 0.7957, 0.4497], ["Si", 0.6691, 0.8942, 0.4572], ["Si", 0.5777, 0.1947, 0.4607], ["Si", 0.9391, 0.3054, 0.4611], ["Si", 0.7996, 0.5982, 0.4541], ["Si", 0.091, 0.697, 0.4514], ["C", 0.2546, 0.2525, 0.4138], ["C", 0.3453, 0.9468, 0.413], ["C", 0.4479, 0.6487, 0.4154], ["C", 0.5528, 0.346, 0.4183], ["C", 0.6442, 0.0508, 0.4198], ["C", 0.7454, 0.7523, 0.419], ["C", 0.8555, 0.4437, 0.4201], ["C", 0.9555, 0.1462, 0.4224], ["C", 0.0488, 0.8502, 0.4158], ["C", 0.1544, 0.5524, 0.4152], ["Si", 0.1, 0.1995, 0.3792], ["Si", 0.196, 0.8986, 0.3769], ["Si", 0.3004, 0.6004, 0.3773], ["Si", 0.4048, 0.3003, 0.378], ["Si", 0.5001, 0.0003, 0.3783], ["Si", 0.5996, 0.7006, 0.3788], ["Si", 0.704, 0.3958, 0.3808], ["Si", 0.8, 0.0997, 0.3825], ["Si", 0.8964, 0.8023, 0.3797], ["Si", 0.0007, 0.4987, 0.3794], ["C", 0.15, 0.05, 0.341], ["C", 0.45, 0.15, 0.341], ["C", 0.35, 0.45, 0.341], ["C", 0.65, 0.55, 0.341], ["C", 0.55, 0.85, 0.341], ["C", 0.85, 0.95, 0.341], ["C", 0.75, 0.25, 0.341], ["C", 0.05, 0.35, 0.341], ["C", 0.95, 0.65, 0.341], ["C", 0.25, 0.75, 0.341], ["Si", 0.0, 0.0, 0.3031], ["Si", 0.3, 0.1, 0.3031], ["Si", 0.2, 0.4, 0.3031], ["Si", 0.5, 0.5, 0.3031], ["Si", 0.4, 0.8, 0.3031], ["Si", 0.7, 0.9, 0.3031], ["Si", 0.6, 0.2, 0.3031], ["Si", 0.9, 0.3, 0.3031], ["Si", 0.8, 0.6, 0.3031], ["Si", 0.1, 0.7, 0.3031], ["C", 0.25, 0.25, 0.2652], ["C", 0.35, 0.95, 0.2652], ["C", 0.45, 0.65, 0.2652], ["C", 0.55, 0.35, 0.2652], ["C", 0.65, 0.05, 0.2652], ["C", 0.75, 0.75, 0.2652], ["C", 0.85, 0.45, 0.2652], ["C", 0.95, 0.15, 0.2652], ["C", 0.05, 0.85, 0.2652], ["C", 0.15, 0.55, 0.2652], ["Si", 0.1, 0.2, 0.2273], ["Si", 0.2, 0.9, 0.2273], ["Si", 0.3, 0.6, 0.2273], ["Si", 0.4, 0.3, 0.2273], ["Si", 0.5, 1.0, 0.2273], ["Si", 0.6, 0.7, 0.2273], ["Si", 0.7, 0.4, 0.2273], ["Si", 0.8, 0.1, 0.2273], ["Si", 0.9, 0.8, 0.2273], ["Si", 1.0, 0.5, 0.2273], ["C", 0.15, 0.05, 0.1894], ["C", 0.45, 0.15, 0.1894], ["C", 0.35, 0.45, 0.1894], ["C", 0.65, 0.55, 0.1894], ["C", 0.55, 0.85, 0.1894], ["C", 0.85, 0.95, 0.1894], ["C", 0.75, 0.25, 0.1894], ["C", 0.05, 0.35, 0.1894], ["C", 0.95, 0.65, 0.1894], ["C", 0.25, 0.75, 0.1894], ["Si", 0.0, 0.0, 0.1516], ["Si", 0.3, 0.1, 0.1516], ["Si", 0.2, 0.4, 0.1516], ["Si", 0.5, 0.5, 0.1516], ["Si", 0.4, 0.8, 0.1516], ["Si", 0.7, 0.9, 0.1516], ["Si", 0.6, 0.2, 0.1516], ["Si", 0.9, 0.3, 0.1516], ["Si", 0.8, 0.6, 0.1516], ["Si", 0.1, 0.7, 0.1516], ["C", 0.25, 0.25, 0.1137], ["C", 0.35, 0.95, 0.1137], ["C", 0.45, 0.65, 0.1137], ["C", 0.55, 0.35, 0.1137], ["C", 0.65, 0.05, 0.1137], ["C", 0.75, 0.75, 0.1137], ["C", 0.85, 0.45, 0.1137], ["C", 0.95, 0.15, 0.1137], ["C", 0.05, 0.85, 0.1137], ["C", 0.15, 0.55, 0.1137], ["Si", 0.1024, 0.1992, 0.0748], ["Si", 0.2054, 0.8999, 0.0744], ["Si", 0.3003, 0.6002, 0.0766], ["Si", 0.3992, 0.3026, 0.0767], ["Si", 0.495, 0.0019, 0.0748], ["Si", 0.5971, 0.7031, 0.0755], ["Si", 0.7032, 0.4018, 0.0756], ["Si", 0.801, 0.1018, 0.0765], ["Si", 0.8981, 0.7984, 0.0764], ["Si", 0.996, 0.4984, 0.075], ["C", 0.1611, 0.0502, 0.0345], ["C", 0.4493, 0.1567, 0.0388], ["C", 0.35, 0.4525, 0.0388], ["C", 0.6508, 0.5529, 0.039], ["C", 0.5404, 0.8533, 0.0346], ["C", 0.849, 0.9494, 0.0403], ["C", 0.7553, 0.2525, 0.0368], ["C", 0.0462, 0.3491, 0.0372], ["C", 0.9442, 0.6486, 0.0359], ["C", 0.2512, 0.745, 0.038], ["Si", 0.0049, 0.9861, 0.0042], ["Si", 0.308, 0.135, 0.9943], ["Si", 0.1944, 0.4128, 0.0026], ["Si", 0.5049, 0.4923, 0.0028], ["Si", 0.3942, 0.7752, 0.9945], ["Si", 0.6952, 0.9163, 0.0029], ["Si", 0.6, 0.2063, 0.0034], ["Si", 0.9106, 0.2747, 0.9967], ["Si", 0.7858, 0.6215, 0.9986], ["Si", 0.0996, 0.698, 0.0017], ["Hf", 0.6701, 0.6792, 0.9048], ["Hf", 0.5703, 0.5604, 0.6008], ["O", 0.3094, 0.7243, 0.7624], ["O", 0.9347, 0.1338, 0.804], ["O", 0.0498, 0.8446, 0.9752], ["O", 0.2794, 0.0931, 0.7692], ["O", 0.65, 0.551, 0.4796], ["Hf", 0.6684, 0.2789, 0.7043], ["O", 0.7468, 0.779, 0.9744], ["O", 0.4627, 0.3242, 0.723], ["O", 0.0888, 0.078, 0.8998], ["O", 0.3144, 0.1326, 0.6543], ["O", 0.0317, 0.1001, 0.6894], ["O", 0.2378, 0.7543, 0.4797], ["O", 0.7561, 0.0437, 0.5859], ["O", 0.5978, 0.8673, 0.9054], ["O", 0.362, 0.9262, 0.5654], ["O", 0.6562, 0.7684, 0.7246], ["Hf", 0.1302, 0.6836, 0.7253], ["Hf", 0.3403, 0.9033, 0.8022], ["O", 0.7982, 0.6852, 0.852], ["Hf", 0.4193, 0.236, 0.7839], ["Hf", 0.7309, 0.0924, 0.8049], ["O", 0.5514, 0.3482, 0.9753], ["O", 0.1549, 0.6939, 0.5714], ["Hf", 0.5899, 0.9212, 0.5601], ["O", 0.3294, 0.3858, 0.8163], ["Hf", 0.453, 0.6819, 0.7054], ["O", 0.4291, 0.1362, 0.4794], ["O", 0.8292, 0.408, 0.6907], ["O", 0.5142, 0.8418, 0.4815], ["O", 0.9578, 0.3674, 0.8497], ["O", 0.9492, 0.6447, 0.4787], ["Hf", 0.0085, 0.311, 0.6726], ["Hf", 0.2269, 0.5968, 0.6265], ["O", 0.6207, 0.5724, 0.6686], ["O", 0.1005, 0.9652, 0.6043], ["O", 0.0103, 0.5916, 0.677], ["O", 0.3615, 0.4551, 0.4796], ["Hf", 0.3315, 0.9345, 0.6398], ["Hf", 0.5307, 0.051, 0.8973], ["O", 0.1669, 0.3874, 0.6397], ["O", 0.8058, 0.8931, 0.7974], ["Hf", 0.1876, 0.8991, 0.8962], ["O", 0.1484, 0.5553, 0.9746], ["Hf", 0.3714, 0.5832, 0.8178], ["O", 0.2985, 0.5403, 0.696], ["O", 0.5394, 0.874, 0.8051], ["O", 0.946, 0.1167, 0.9758], ["Hf", 0.6367, 0.9521, 0.6915], ["Hf", 0.3725, 0.3226, 0.6575], ["Hf", 0.0705, 0.0654, 0.7592], ["O", 0.5712, 0.2898, 0.6417], ["O", 0.5419, 0.1639, 0.8338], ["O", 0.7699, 0.1118, 0.6817], ["Hf", 0.9781, 0.7741, 0.8191], ["O", 0.5441, 0.9611, 0.6297], ["O", 0.4149, 0.7062, 0.6328], ["O", 0.5447, 0.6062, 0.856], ["O", 0.0666, 0.5969, 0.7894], ["O", 0.2384, 0.2778, 0.9733], ["O", 0.7216, 0.4454, 0.5795], ["O", 0.6526, 0.0631, 0.9741], ["O", 0.7626, 0.5478, 0.9493], ["O", 0.3855, 0.4654, 0.6016], ["O", 0.3563, 0.0, 0.8644], ["O", 0.3171, 0.8406, 0.9509], ["Hf", 0.1623, 0.8795, 0.5466], ["O", 0.8217, 0.598, 0.7608], ["O", 0.5964, 0.0982, 0.7453], ["O", 0.3961, 0.0926, 0.949], ["O", 0.7292, 0.94, 0.5057], ["O", 0.6254, 0.732, 0.5697], ["O", 0.0889, 0.3631, 0.4803], ["O", 0.5198, 0.5835, 0.7677], ["O", 0.8854, 0.2646, 0.5113], ["O", 0.0339, 0.775, 0.8839], ["Hf", 0.6653, 0.7152, 0.7965], ["Hf", 0.8071, 0.6381, 0.6918], ["O", 0.1262, 0.9306, 0.818], ["O", 0.7462, 0.3016, 0.7744], ["O", 0.7537, 0.1122, 0.8777], ["Hf", 0.9286, 0.4099, 0.7852], ["Hf", 0.9363, 0.2063, 0.8912], ["Hf", 0.7668, 0.2532, 0.5656], ["O", 0.9258, 0.2273, 0.6146], ["O", 0.9057, 0.3374, 0.9454], ["O", 0.4681, 0.6304, 0.9711], ["O", 0.6327, 0.2293, 0.5117], ["Hf", 0.9149, 0.0172, 0.6335], ["O", 0.1743, 0.0522, 0.481], ["O", 0.4315, 0.8931, 0.7046], ["O", 0.2029, 0.7848, 0.6684], ["O", 0.0584, 0.3066, 0.744], ["O", 0.2949, 0.7472, 0.8507], ["O", 0.8172, 0.8435, 0.6613], ["O", 0.0323, 0.8532, 0.7441], ["O", 0.9907, 0.9147, 0.5073]]}, "definitions": "The barrier for holes is the channel's valence edge less the insulator's, and that for electrons is the insulator's conduction edge less the channel's. By our own rule, the glass's valence edge passes over one filled level for every 20 anions, which in oxides usually puts it 0.2 to 0.7 eV under the highest, and with nitrogen can put it further. Its conduction edge passes over up to as many empty levels that are spread over fewer than ten atoms.", "run_times": ["r²SCAN and HSE06 on the channel's crystal in our DFT code (8 atoms): 9 s on 16 vCPUs (AMD EPYC).", "melt, quench and vibrations of the glass with PET-MAD, 6 runs (99 atoms): 858 to 1,550 s each on 4 vCPUs (AMD EPYC, Intel Xeon).", "r²SCAN relaxation of the glass in our DFT code, 6 runs (99 atoms): 121 to 575 s each on 16 vCPUs (AMD EPYC, Intel Xeon).", "levels of the glass in our DFT code, once with HSE06 and twice with dielectric-dependent PBE0, 6 runs (99 atoms): 457 to 883 s each on 16 vCPUs (AMD EPYC, Intel Xeon).", "melt and quench of the insulator on the channel with PET-MAD, 10 runs (228 atoms): 994 to 1,746 s each on 16 vCPUs (AMD EPYC).", "r²SCAN relaxation of the stack in our DFT code, 10 runs (228 atoms): 122 to 511 s each on 16 vCPUs (AMD EPYC, Intel Xeon)."]}